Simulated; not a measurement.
{"formula": "Cs2RbTlCl4", "space_group": "P2/m", "property": "effective masses", "method": {"name": "r²SCAN+rVV10 without spin–orbit coupling or phonons, as the bare bands' conductivity masses, averaged over each edge's carriers at 300 K", "program": "The DFT code and BoltzTraP2 26.3.1", "known_error": "Without spin–orbit coupling, masses in compounds of Tl, Pb, Bi, Po or At can be far off, and in our tests on two lead chalcogenides were about four times the measured ones or more."}, "notes": ["A carrier's mass is the harmonic mean over directions.", "The distance to the next band is the least at one k-point, among the states within 0.1 eV of the edge.", "Spin–orbit coupling on its heavy atoms can change the masses markedly.", "Coordinates of k are in the reciprocal axes of the conventional cell.", "The remaining notes are on the crystal's structure and ground state.", "Without spin–orbit coupling, the gap in r²SCAN+rVV10 of a halide of Tl or Pb is typically about 10% too narrow.", "With spin–orbit coupling a gap in r²SCAN+rVV10 is usually too narrow, so it needn't be nearer the real one than the gap without."], "structure": {"cell": {"a": 8.163, "b": 4.72, "c": 8.198, "beta": 109.39}, "sites": [["Cs", "1a", 0, 0, 0], ["Cs", "1e", 0.5, 0.5, 0], ["Rb", "1f", 0, 0.5, 0.5], ["Tl", "1g", 0.5, 0, 0.5], ["Cl", "2m", 0.2462, 0, 0.7309], ["Cl", "2n", 0.2588, 0.5, 0.2702]], "relaxed_in": "r²SCAN+rVV10", "starting_structure": "a calculated one from the Alexandria database"}, "values": {"electron_mass_mₑ": 0.71, "electron_masses_by_direction_mₑ": {"along b": 0.48, "at 5° from [101]": 0.58, "at 5° from [10−1]": 2.5}, "electron_density_of_states_mass_mₑ": 0.82, "effective_density_of_conduction_states_at_300_K_per_cm3": 1.9e+19, "conduction_bottom_at": "zone-boundary point k = (0, 0, 0.5)", "distance_to_the_next_conduction_band_eV": 0.71, "hole_mass_mₑ": 2.5, "hole_masses_by_direction_mₑ": {"at 9° from the normal to the bc plane": 2.4, "along b": 2.4, "at 9° from c": 2.8}, "hole_density_of_states_mass_mₑ": 2.9, "effective_density_of_valence_states_at_300_K_per_cm3": 1.3e+20, "valence_top_at": "zone-boundary point k = (0, 0.5, 0.5)", "distance_to_the_next_valence_band_eV": 0.87}, "ground_state": {"method": "r²SCAN+rVV10", "program": "dft", "energy_above_hull_meV_per_atom": 36, "magnetic_order": "none"}, "run_times": {"this_property": ["r²SCAN+rVV10 single point with band energies (8 atoms, 32 k-points, bands at 52 k-points): 10 s on 4 vCPUs (AMD EPYC).", "r²SCAN+rVV10 single point with band energies, 5 runs (8 atoms, 32 k-points): from 7 s (bands at 72 k-points) to 27 s (bands at 320 k-points) on 16 vCPUs, summing to 72 s.", "BoltzTraP2, band interpolation and Boltzmann transport (8 atoms, 2 bands, 621 irreducible k-points): 17 s on 4 vCPUs (AMD EPYC).", "Together these used 21 vCPU-minutes."]}}